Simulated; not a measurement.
{"step": "HCl* + O* → OH* + Cl*", "face": "NiSi(111)", "about": "Part of a network of reactions for the thermal atomic layer deposition of NiSi on itself. The slab was cut from the crystal at rev-vdW-DF2's lattice (a = 5.156, b = 3.364, c = 5.600 Å), and is 8.2 Å thick, with its lowest 57% of atoms held and Ni and Si outermost. In rev-vdW-DF2 it had the lowest surface energy, by only 1 to 3%, of 39 endings of 9 low-index faces that aren't polar, each in its smallest cell, at chemical potentials midway between those of the film's equilibria with its two neighbouring solids. In rev-vdW-DF2's tests of this slab with Cl, CO and an adatom, a finer k-mesh than the energies' moved an energy of adsorption by up to 0.01 eV (0.8%), a wider cell (where the site was the same) by 0.009 eV (0.7%), and more held layers by 0.03 eV (2.3%), where the percentages are of those energies' mean size.", "method": "Plane-wave PAW DFT in our DFT code. rev-vdW-DF2 made the structures and vibrations, from starts that learned potentials proposed, and r²SCAN+rVV10, optB88-vdW and RPBE are single points on those structures. optB88-vdW is close kin to rev-vdW-DF2, so their agreement shows little, and RPBE has no dispersion, so it binds large fragments too weakly. A star marks what is adsorbed. Each fragment is alone in its cell on a clean face, where a film that grows is crowded and rough. Energies are electronic, with no zero-point energy unless they say so. The slab is Ni42Si48, with its lowest 51 atoms held, in a cell of 1.16 nm² by 25 Å, with a dipole correction. Its k-mesh is 2×2 shifted for structures and 3×3 shifted for energies, which are extrapolated from a Gaussian smearing of 0.2 eV. Each energy had a search for lower electronic states. rev-vdW-DF2's also tested for a magnet, and the other methods have spin only where it found one. Wavenumbers are with the slab held still, so by the reduced mass the stretch of a bond to one of its atoms is too low, by up to about half where that atom is much the lighter. Reactants and products are each at their lowest found, and apart, from runs that aren't among those timed here. Atoms count as bonded within 1.22 times the sum of their covalent radii plus 0.1 Å, and hollows of different stacking aren't told apart.", "search": "The learned potential PET-MAD began 18 scans and 40 guesses with the bonds half made, and refined the lowest, which it also tried at 24 other places. Another learned potential climbed from 32 copies of the lowest tops. DFT tried 4 of the lowest paths, and a lower one may exist. Moves between sites and conformers are taken to be faster than the step. One calculator jumped between all these structures, which is the likely cause of any warning on its trajectory's energy.", "known_errors": ["Against 15 barriers of small molecules on Ru, Rh, Ir and NiAl, derived from measurements (three are those of functionals that match molecular beams, one of them RPBE), the mean absolute error was 0.41 eV (46% of the mean size) in rev-vdW-DF2, 0.50 (55%) in r²SCAN+rVV10, 0.35 (39%) in optB88-vdW and 0.16 (18%) in RPBE. On average rev-vdW-DF2 put the 7 from the gas 0.56 eV (77%) too low, the 5 splittings on the surface 0.29 eV (31%) too low and the 3 recombinations 0.28 eV (22%) too high. In rev-vdW-DF2, 29 differences between them of over 0.2 eV (0.87 on average) were 58% off, and 86% had the right sign. So rev-vdW-DF2 missed our pass mark (0.2 eV and 25%, with differences under 50% off and 85% right in sign). RPBE met it. Trends between faces are barely tested. No measured case had a halogen, a precursor or a large ligand, or was on Mo or a silicide.", "A random 162 steps were searched again on PET-MAD alone, about three times as hard and from another seed. In rev-vdW-DF2 its top was over 0.1 eV lower (about 14% of a typical barrier) in 24, and that much higher in 11. Only 10 of the lower ones were converged saddles that lead to the products, and those were at most 0.5 eV lower.", "As a test of the program alone, VASP made r²SCAN+rVV10 single points on the same structures for 1099 steps of smaller fragments without spin. Its barriers differed from our DFT code's by a mean 0.004 eV (0.6% of their mean size), and by at most 0.03."], "outcome": "The top is a saddle that was converged on DFT's forces, with a negative curvature along its mode. DFT relaxations from its two sides gave the structures before and after it. Those could stop at 0.05 eV/Å, so either may be a shelf and no true minimum.", "top_above_the_reactants_eV": {"rev-vdW-DF2": -0.01, "r²SCAN+rVV10": 0.01, "optB88-vdW": 0.02, "RPBE": 0.14, "range": "0.15 eV, of values near zero (0.03 eV without RPBE)"}, "reaction_energy_eV": {"rev-vdW-DF2": -1.38, "r²SCAN+rVV10": -1.57, "optB88-vdW": -1.37, "RPBE": -1.47, "range": "0.20 eV, 14% of their mean size (0.20 eV without RPBE)", "signs": "agree"}, "rates": {"about": "By transition-state theory, at kT/h over the highest in free energy of the top and the two sides, with no tunnelling, diffusion or count of equivalent paths. Where two fragments meet, a constant is per site, and is to be multiplied by both coverages. The adsorbate's atoms vibrate harmonically on a rigid slab, with imaginary modes and those under 50 cm⁻¹ raised to that, which understates the entropy of what is loosely bound.", "°C": [200, 300, 400], "forward": {"rev-vdW-DF2_zero_point_change_to_the_top_eV": -0.01, "rev-vdW-DF2_prefactor_over_the_top_at_300_°C_per_s": "2.9e+11", "log10_rate_constant_per_s": {"rev-vdW-DF2": [11.7, 11.6, 11.6], "r²SCAN+rVV10": [11.6, 11.5, 11.5], "optB88-vdW": [11.4, 11.4, 11.4], "RPBE": [10.2, 10.3, 10.5], "range": [1.5, 1.3, 1.1], "range_without_RPBE": [0.3, 0.2, 0.2]}}, "backward": {"rev-vdW-DF2_zero_point_change_to_the_top_eV": -0.1, "rev-vdW-DF2_prefactor_over_the_top_at_300_°C_per_s": "5.9e+11", "log10_rate_constant_per_s": {"rev-vdW-DF2": [-1.7, 0.6, 2.2], "r²SCAN+rVV10": [-3.8, -1.2, 0.7], "optB88-vdW": [-1.9, 0.5, 2.1], "RPBE": [-4.2, -1.5, 0.5], "range": [2.5, 2.1, 1.7], "range_without_RPBE": [2.1, 1.8, 1.5]}}}, "in_rev-vdW-DF2": {"apart": {"HCl*": "no bond to the slab", "O*": "O to 2 Si", "Cl*": "Cl to 1 Si", "OH*": "O to 1 Si"}, "along_the_path": {"before": {"eV_against_the_top_on_the_structures_mesh": -0.05, "parting_Cl1–H2_Å": 1.32, "forming_H2–O3_Å": 1.8, "bonded": "O to 2 Si"}, "top": {"eV_against_the_top_on_the_structures_mesh": 0.0, "parting_Cl1–H2_Å": 1.43, "forming_H2–O3_Å": 1.38, "bonded": "O to 2 Si"}, "after": {"eV_against_the_top_on_the_structures_mesh": -0.28, "parting_Cl1–H2_Å": 1.95, "forming_H2–O3_Å": 1.02, "bonded": "Cl to 1 Si; O to 2 Si"}}, "at_the_top": {"bonds_to_the_slab_Å": {"O3–Si(s)": [1.75, 1.76]}, "own_bonds_Å": {"Cl1–H2": 1.43}, "bader_charge_e": -1.59, "bader_charges_e": {"Cl1": -0.5, "H2": 0.46, "O3": -1.55}, "work_function_eV": {"clean": 4.92, "with_it": 5.17}, "largest_move_of_a_slab_atom_Å": 0.2, "wavenumbers_cm-1": "145i 60 123 293 398 464 835 945 1249", "structure_Å": "Cl1 0.00 0.00 2.28; H2 0.77 1.05 1.68; O3 1.52 1.85 0.83; Si(s) 0.78 3.00 -0.28; Si(s) 2.53 0.91 -0.25"}}, "run_times": ["a search for a fragment's poses with the learned potential PET-MAD (92 atoms): 257 s on 16 vCPUs (AMD EPYC).", "a search for a step's saddles with the learned potential PET-MAD (93 atoms): 1,503 s on 16 vCPUs (AMD EPYC).", "rev-vdW-DF2 search for a saddle and its ends in our DFT code, with the learned potential PET-MAD choosing the steps, 2 runs (93 atoms): 493 to 733 s each on 16 vCPUs (AMD EPYC).", "rev-vdW-DF2 relaxation of a slab in our DFT code (90 atoms): 40 s on 16 vCPUs (AMD EPYC).", "rev-vdW-DF2 single point on a slab in our DFT code, with a search for lower electronic states, 3 runs (90 to 93 atoms): 27 to 415 s each on 16 vCPUs (AMD EPYC).", "r²SCAN+rVV10 single point on a slab in our DFT code, with a search for lower electronic states, 2 runs (90 to 93 atoms): 126 to 194 s each on 16 vCPUs (AMD EPYC).", "optB88-vdW single point on a slab in our DFT code, with a search for lower electronic states, 2 runs (90 to 93 atoms): 44 to 57 s each on 16 vCPUs (AMD EPYC).", "RPBE single point on a slab in our DFT code, with a search for lower electronic states, 2 runs (90 to 93 atoms): 29 to 49 s each on 16 vCPUs (AMD EPYC).", "searches for saddles and their ends with a learned potential, and not DFT (93 atoms): 17 s on one shared H100.", "rev-vdW-DF2 force constants of an adsorbate by finite differences in our DFT code (93 atoms): 288 s on 16 vCPUs (AMD EPYC)."]}